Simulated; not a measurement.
{"formula": "SrCa2PuTe4", "space_group": "P2/m", "property": "orbital make-up of the electronic states", "method": {"name": "r²SCAN+rVV10, with Löwdin's projections of the states", "program": "our DFT code", "known_error": "In our tests on 61 crystals, our DFT code and VASP agreed within 0.05 eV on a centre and 1 point on a share nine times in ten, but another choice of orbitals often changes a share by 10 to 60% of itself, and typically moves a centre by 0.1 eV, or by 0.3 for an early metal's d and 0.7 for a metal's p."}, "notes": ["Our DFT code projects the states on free atoms' orbitals, made orthogonal by Löwdin's method, and our own script averages over energy, so counts and shares are approximate.", "A shell's centre is the mean energy of the middle 80% of its filled states, over all its element's atoms, and its marks are the means around their 10% and 90% points. Its count includes its share of the bonds, so a formally empty shell has one too.", "Energies are from the Fermi level, and states are counted down to −12 eV, or −17 for Pu 6d, Te 5s and Te 5p. A shell may have gaps between its marks, so its centre is a mean and needn't be a level. Weight in a distant band can pull a mark far out, and the centre too.", "In reality the 5f states of Pu are much changed by spin–orbit coupling and by correlation, which are left out, so their figures are only a rough guide.", "Densities of states are of both spins, and are converged to about 5%, except beside narrow peaks and in dips. Those at the Fermi level are averaged over about 0.1 eV, so beside a steep edge they take in its tail.", "The rest of the states lies in shells that aren't named, such as most elements' outer s, or in no orbital, as between the atoms. Most metals' empty p shells aren't projected on, so their neighbours' counts and shares take in part of that weight.", "The empty d shells of Sr and Ca are projected on for the shares, and not for the counts.", "The d shells of Sr, Ca and Pu are wide enough to take in part of the neighbours' states, so their weight in the filled states and at the Fermi level can be too high.", "These states are calculated without spin–orbit coupling, which would split Te 5p.", "The remaining notes are on the crystal's structure and ground state.", "A partly filled 5f shell has several states in r²SCAN, and a calculation can end in one that is up to 0.1 eV per atom above the lowest, with another gap and another ranking of the magnetic orders. In our tests, r²SCAN's volumes for metals with moments on plutonium ran from 6% too small to 10% too large.", "The ground state's moments on plutonium are the spins alone, without the orbital moments that spin–orbit coupling brings. The real moments on plutonium, and their order, may be quite different, and in many such metals they vanish.", "DFT can miss strong correlation in the 5f bands of plutonium, so the real states at the Fermi level may be quite different.", "r²SCAN+rVV10 can give a metal moments that are too large, or that the real one lacks, and can choose the wrong order."], "caution": "The crystal's structure or ground state is in some doubt; see the notes after the results.", "structure": {"cell": {"a": 7.883, "b": 4.527, "c": 7.898, "beta": 109.44}, "sites": [["Sr", "1a", 0, 0, 0], ["Ca", "1e", 0.5, 0.5, 0], ["Ca", "1g", 0.5, 0, 0.5], ["Pu", "1f", 0, 0.5, 0.5], ["Te", "2m", 0.2559, 0, 0.7475], ["Te", "2n", 0.2603, 0.5, 0.2573]], "relaxed_in": "r²SCAN+rVV10", "starting_structure": "a calculated one from the Alexandria database"}, "values": {"filled_shells": {"Pu 6d": {"electrons_per_atom": 1.9, "centre_eV": null, "lower_mark_eV": null, "upper_mark_eV": -1.4}, "Pu 5f": {"electrons_per_atom": 5.8, "centre_eV": -0.68, "lower_mark_eV": -1.5, "upper_mark_eV": -0.2}, "Te 5s": {"electrons_per_atom": 1.7, "centre_eV": -12.0, "lower_mark_eV": -12.3, "upper_mark_eV": -11.9}, "Te 5p": {"electrons_per_atom": 5.1, "centre_eV": -3.6, "lower_mark_eV": -4.7, "upper_mark_eV": -2.8}}, "states_at_the_fermi_level_per_eV_per_atom": 0.26, "mean_states_per_eV_per_atom_in_ranges_from_the_fermi_level": {"−1.5 to 0 eV": 0.5, "−0.3 to 0 eV": 0.42, "0 to 0.3 eV": 0.23, "0 to 1.5 eV": 0.46}, "shares_at_the_fermi_level_percent": {"Pu 5f": 54, "Pu 6d": 19, "Ca 3d": 13, "Sr 4d": 7, "Te 5p": 3, "the rest": 3}, "states_at_the_fermi_level_per_eV_per_atom_of_its_element": {"Sr 4d": 0.16, "Ca 3d": 0.14, "Pu 6d": 0.41, "Pu 5f": 1.13, "Te 5s": 0.001, "Te 5p": 0.017}}, "ground_state": {"method": "r²SCAN+rVV10", "program": "our DFT code", "energy_above_hull_meV_per_atom": 32, "magnetic_order": "ferromagnetic", "kind_of_order_is_decided_in_this_method": false}, "notes_on_the_results": {"notes": ["Part of Pu 6d lies far down, among the s bands, which pull its lower mark down to −12.0 eV, and can pull its centre too, which comes out at −4.84 eV, so neither is given as a value.", "Within 1.5 eV of the Fermi level the density of states, per eV and atom and averaged over about 0.1 eV, is highest (1.43) at −0.40 eV. It stays above half of that from −0.58 to −0.28 eV. Unaveraged, it is under 0.002, as in a gap or a very light band, from about −2.08 to −1.28 eV.", "The remaining notes are on the crystal's structure and ground state.", "The magnetic order is undecided, since the lowest states are too close to rank with confidence.", "Spin–orbit coupling takes the ground state's density of states at the Fermi level from 0.26 to 0.48 per eV per atom."]}, "run_times": {"this_property": ["Our DFT code, r²SCAN+rVV10 single point with density of states, 2 runs (8 atoms, 200 k-points, 1,215-point k-mesh for the density of states, spin-polarised): 66 to 80 s each on 16 vCPUs (AMD EPYC).", "Of these, the runs added for the analysis of the shells (methods run: r²SCAN+rVV10) used 21 vCPU-minutes.", "Of these, the runs added for the analysis of the Fermi level (methods run: r²SCAN+rVV10) used 18 vCPU-minutes.", "A calculation may also rest on runs that weren't added for it."]}}